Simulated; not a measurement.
{"formula": "Y2Ni2Au", "space_group": "P4/mbm", "property": "plasma frequency and Fermi velocity", "method": {"name": "r²SCAN", "program": "The DFT code and BoltzTraP2 26.3.1", "known_error": "In our tests on 28 metals, its plasma frequencies missed the measured ones by 13% in the median and were mostly too high, most of all in the magnets Fe and FeSn, at 1.7 and 2.6 times the measured."}, "notes": ["BoltzTraP2 interpolated the bands from 1800 irreducible k-points. The sums over the Fermi surface are at 300 K, without spin–orbit coupling. The plasma frequency is Drude's, unscreened. All electrons are taken to have one mean free path λ, which isn't calculated. Correlations that make electrons heavier are left out."], "caution": "The crystal's structure or ground state is in some doubt; see the notes after the results.", "values": {"plasma_frequency_eV": 4.19, "rms_fermi_velocity_1e5_m_per_s": 4.18, "resistivity_times_mean_free_path_1e-16_ohm_m2": 12.6, "lowest_plasma_frequency_eV": 4.06, "highest_plasma_frequency_eV": 4.44, "resistivity_times_mean_free_path_along_best_axis_1e-16_ohm_m2": 11.3, "resistivity_times_mean_free_path_along_worst_axis_1e-16_ohm_m2": 13.4}, "structure": {"cell": {"a": 7.149, "c": 3.677}, "sites": [["Y", "4g", 0.1808, 0.6808, 0], ["Ni", "4h", 0.3831, 0.8831, 0.5], ["Au", "2b", 0, 0, 0.5]], "relaxed_in": "r²SCAN", "starting_structure": "a calculated one from the Alexandria database"}, "ground_state": {"method": "r²SCAN", "program": "dft", "energy_above_hull_meV_per_atom": 60, "magnetic_order": "none"}, "notes_on_the_results": {"notes": ["The plasma frequency is 4.06 eV in the ab plane and 4.44 along c, with a root mean square of 4.19. On their own k-mesh, these sums have 0.72 states per eV and atom at the Fermi level.", "The resistivity times λ is 13.4 × 10⁻¹⁶ Ω m² in the ab plane and 11.3 along c, with a harmonic mean of 12.6.", "The remaining notes are on the crystal's structure and ground state.", "Another structure of this formula, one from Alexandria in space group Cmmm, lies 43 meV per atom below the crystal."]}, "run_times": {"this_property": ["r²SCAN single point with band energies (10 atoms, 224 k-points, bands at 54 k-points): 11 s on 4 vCPUs (AMD EPYC).", "r²SCAN single point with band energies, 9 runs (10 atoms, 224 k-points): from 9 s (bands at 285 k-points) to 37 s (bands at 900 k-points) on 16 vCPUs, summing to 2.4 min.", "BoltzTraP2, band interpolation and Boltzmann transport, 5 runs (10 atoms): from 7 s (8 bands, 54 irreducible k-points) to 27 s (9 bands, 1,800 irreducible k-points) on 4 vCPUs (AMD EPYC), summing to 58 s.", "Together these used 43 vCPU-minutes."]}}